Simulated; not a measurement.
{"formula": "GdPd3", "space_group": "Pm-3m", "property": "relaxed structure and ground state", "method": {"name": "RPBE", "program": "dft", "in_general": "The crystal is relaxed with density functional theory in a plane-wave PAW code, using RPBE, a GGA functional, with spin. DFT starts from a learned potential's guess (PET-MAD or PET-OMat) where that lies near the starting structure, and from the starting structure too where the guess goes far. A few collinear magnetic orders are tried wherever a moment survives, and the relaxation keeps the starting symmetry unless such an order lowers it. All this is at 0 K, for perfectly ordered crystals, without zero-point energy, spin–orbit coupling, a Hubbard U or long-range dispersion forces."}, "caution": "Some of these results are doubtful; see the notes after them.", "structure": {"cell": {"a": 4.193}, "sites": [["Gd", "1a", 0, 0, 0], ["Pd", "3c", 0, 0.5, 0.5]], "relaxed_in": "RPBE", "starting_structure": "a measured one from the Crystallography Open Database", "before_relaxation": {"space_group": "Pm-3m", "cell": {"a": 4.08}, "sites": [["Gd", "1a", 0, 0, 0], ["Pd", "3c", 0, 0.5, 0.5]]}}, "values": {"volume_Å3_per_atom": 18.43, "density_g_per_cm3": 10.73, "formation_energy_eV_per_atom": -0.827, "band_gap_eV": 0.0, "magnetic_order": "antiferromagnetic", "net_spin_moment_μB_per_formula_unit": 0.0, "largest_atomic_spin_moment_μB": 6.95}, "measured": ["Measured at an unlisted temperature: a = 4.080 Å (Pramana, Journal of Physics 22, 329, 1984; COD 1522422). The relaxed volume is 8.5% larger."], "notes_on_the_results": {"notes": ["Relaxed GdPd₃: space group Pm-3m, 4 atoms in the primitive cell, 18.43 Å³ per atom, 10.73 g/cm³", "Neighbours: Gd has 12 Pd at 2.96 Å [cuboctahedron]. Pd has 4 Gd at 2.96 Å and 8 Pd at 2.96 Å [cuboctahedron].", "Formation energy: −0.827 eV per atom, from ferromagnetic hcp Gd (space group P6_3/mmc) and fcc Pd (space group Fm-3m, ferromagnetic in RPBE, unlike the real metal).", "Magnetism: undecided, since the lowest states are too close to rank with confidence. One has a net moment of 7.1 μB per formula unit, and the results here are for another, which is antiferromagnetic, with no net moment. Spins are opposed in all of the Gd–Gd pairs at 4.19 Å and in none at 5.93 Å. The spins form alternating (111) layers, 2.4 Å apart. The moments within atomic spheres, whose radii are about 0.4 of each atom's shortest bond and so grow with it, are Gd ±6.95 μB.", "This is the lowest state found from four collinear starts. On the structure relaxed from parallel spins, rougher runs with fewer k-points give the states these energies in meV per Gd, by the share of Gd–Gd pairs that are opposed: this order (all at 4.19 Å), −1.4; parallel, 0; 2/3 at 4.19 Å, +0.6; 1/3 at 4.19 Å, +1.3. With the full k-points, and relaxed only where that promised a gain, this state lies 2.8 meV per Gd below parallel spins. Relaxing this order promised next to no gain, so its structure is the one to which the parallel start relaxed.", "Band gap (RPBE): none, so it is a metal. The density of states at the Fermi level, averaged over about 0.1 eV, is 0.33 per eV per atom."]}, "run_times": {"this_calculation": ["RPBE single point, 7 runs (spin-polarised): from 3 s (4 atoms, 500 k-points, light settings) to 29 s (8 atoms, 11×11×11 k-mesh) on 4 vCPUs (AMD EPYC), summing to 56 s.", "RPBE relaxation, 3 runs (4 atoms, spin-polarised): from 7 s (9×9×9 k-mesh, 5 steps) to 24 s (2,662 k-points, 4 steps) on 4 vCPUs (AMD EPYC), summing to 41 s.", "RPBE single point with band energies (8 atoms, 11×11×11 k-mesh, bands at 68 k-points, spin-polarised): 32 s on 4 vCPUs (AMD EPYC).", "Together these used 8.6 vCPU-minutes."]}}